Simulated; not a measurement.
{"formula": "TiAuSi", "space_group": "Pnma", "property": "electric field gradients and quadrupole couplings", "method": {"name": "r²SCAN", "program": "dft", "known_error": "These runs use's own PAW data, which differ from the ground state's."}, "notes": ["The gradients are for atoms at rest. Vzz is the tensor's principal value of largest size. A coupling is the size of eQVzz/h, for the isotope's tabulated quadrupole moment Q (Stone, IAEA, INDC(NDS)-0833, 2021).", "Spin–orbit coupling is left out, which can move the gradients at and beside Au. In our tests it moved some heavy elements' by next to nothing, and Bi's in Bi₂Se₃ by over half."], "caution": "Some of these results are doubtful; see the notes after them.", "values": {"sites": {"Ti": {"Vzz_1e21_V_per_m2": -1.43, "asymmetry": 0.31, "isotope": "49Ti", "quadrupole_coupling_size_MHz": 8.52, "highest_NQR_line_MHz": 1.81}, "Au": {"Vzz_1e21_V_per_m2": -8.9, "asymmetry": 0.87, "Vzz_axis": "at 44° to its shortest bond (to Si)", "isotope": "197Au", "quadrupole_coupling_size_MHz": 118, "highest_NQR_line_MHz": 65.9}, "Si": {"Vzz_1e21_V_per_m2": 2.23, "asymmetry": 0.24}}}, "structure": {"cell": {"a": 6.432, "b": 3.895, "c": 7.535}, "sites": [["Ti", "4c", 0.0206, 0.25, 0.1745], ["Au", "4c", 0.1623, 0.25, 0.5732], ["Si", "4c", 0.2593, 0.25, 0.8824]], "relaxed_in": "r²SCAN", "starting_structure": "a calculated one from the Alexandria database"}, "ground_state": {"method": "r²SCAN", "program": "dft", "energy_above_hull_meV_per_atom": 48, "magnetic_order": "none"}, "notes_on_the_results": {"notes": ["By Löwdin's projections in the DFT code, Au's d orbitals hold 9.52 electrons, and dxy + dx²−y² − (dxz + dyz)/2 − dz² is +0.05, with z along the axis of Vzz. These counts move charge from anions to cations, so they compare only between sites with like neighbours, and to about 0.03 electron. A positive imbalance makes Vzz more positive, but uneven p orbitals, which aren't counted, often outweigh it.", "The gradient at Au is less sure than the known error says. Those of linear gold(I) were 11 to 38% too small, and those of square-planar gold(III) up to 1.9 mm/s off, most of all where the measured one is near zero.", "At Ti and Si, a coarser mesh of k-points may change the gradient by up to a quarter, or by 0.04 × 10²¹ V/m² where it is small.", "Where the asymmetry is near 1, Vzz's sign and axis say little."]}, "run_times": {"this_property": ["r²SCAN single point with electric field gradients (12 atoms, 924 k-points): 79 s on 4 vCPUs (Intel Xeon).", "r²SCAN single point with electric field gradients on a coarser k-mesh as a check (12 atoms, 480 k-points): 67 s on 4 vCPUs (Intel Xeon).", "r²SCAN single point (12 atoms, 480 k-points): 12 s on 16 vCPUs (AMD EPYC).", "Together these used 13 vCPU-minutes."]}}